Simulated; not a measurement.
{"formula": "C12H9ClN2O4", "space_group": "P-1", "property": "band gap", "method": {"name": "HSE06, without phonons or spin–orbit coupling, but for the values that name the coupling", "program": "dft", "known_error": ""}, "notes": ["Coordinates of k are in the reciprocal axes of the conventional cell."], "caution": "The crystal's structure or ground state is in some doubt; see the notes after the results.", "values": {"band_gap_eV": 2.05, "gap_type": "indirect", "valence_top_at": "zone-boundary point k = (0, 0.5, 0)", "conduction_bottom_at": "zone-boundary point k = (0, 0, 0.5)", "least_direct_gap_eV": 2.11, "least_direct_gap_at": "zone-boundary point k = (0, 0.5, 0)", "band_gap_with_spin_orbit_eV": 2.05}, "structure": {"cell": {"a": 6.814, "b": 7.717, "c": 11.088, "alpha": 81.92, "beta": 78.97, "gamma": 77.07}, "sites": [["C", "2i", 0.0015, 0.144, 0.2708], ["C", "2i", 0.0589, 0.2167, 0.4676], ["C", "2i", 0.0702, 0.7606, 0.6219], ["C", "2i", 0.1948, 0.0303, 0.2546], ["C", "2i", 0.2456, 0.1044, 0.4508], ["C", "2i", 0.3117, 0.7271, 0.7986], ["C", "2i", 0.3136, 0.0109, 0.3443], ["C", "2i", 0.3102, 0.5035, 0.2389], ["C", "2i", 0.374, 0.6339, 0.6894], ["C", "2i", 0.3726, 0.4076, 0.1332], ["C", "2i", 0.4412, 0.7065, 0.8862], ["C", "2i", 0.4324, 0.4831, 0.3263], ["H", "2i", 0.0062, 0.2894, 0.5483], ["H", "2i", 0.0747, 0.8984, 0.8906], ["H", "2i", 0.1621, 0.5926, 0.2502], ["H", "2i", 0.2477, 0.961, 0.1723], ["H", "2i", 0.2703, 0.4256, 0.0666], ["H", "2i", 0.3423, 0.088, 0.5203], ["H", "2i", 0.3939, 0.7803, 0.9665], ["H", "2i", 0.3866, 0.5516, 0.4093], ["H", "2i", 0.4628, 0.9229, 0.3319], ["O", "2i", -0.0006, 0.165, 0.9229], ["O", "2i", 0.1291, 0.4305, 0.8798], ["O", "2i", 0.2, 0.2258, 0.729], ["O", "2i", 0.3539, 0.1504, 0.9091], ["N", "2i", 0.1248, 0.8328, 0.8126], ["N", "2i", 0.2544, 0.6532, 0.6045], ["Cl", "2i", 0.1731, 0.2442, 0.8599]], "relaxed_in": "r²SCAN+rVV10", "starting_structure": "a measured one from the Crystallography Open Database"}, "ground_state": {"method": "r²SCAN+rVV10", "program": "dft", "energy_above_hull_meV_per_atom": 531, "band_gap_eV": 1.45, "magnetic_order": "none"}, "notes_on_the_results": {"notes": ["Spin–orbit coupling doesn't change the gap in r²SCAN on this structure, and so is taken not to change HSE06's.", "The remaining notes are on the crystal's structure and ground state.", "The crystal's relaxation moved far from the starting structure.", "Its volume ends 7% smaller than in the measured structure from which it began. The calculation leaves out thermal and zero-point expansion."]}, "run_times": {"this_property": ["HSE06 single point with band energies (56 atoms, 24 k-points, bands at 5 k-points): 42 s on 32 vCPUs (Intel Xeon).", "r²SCAN single point, 2 runs (56 atoms): 6 s (18 k-points) and 25 s (72 k-points) on 16 vCPUs.", "r²SCAN single point with band energies, 3 runs (56 atoms, 18 k-points): from 13 s (bands at 30 k-points) to 41 s (bands at 104 k-points) on 16 vCPUs, summing to 68 s.", "r²SCAN+SOC single point with band energies (56 atoms, 18 k-points, with a search for the band edges over many further k-points): 23 s on 16 vCPUs (AMD EPYC).", "Together these used 55 vCPU-minutes.", "Of these, the runs added for a study of the band edges with spin–orbit coupling (methods run: r²SCAN, r²SCAN+SOC) used 33 vCPU-minutes.", "A calculation may also rest on runs that weren't added for it."]}}